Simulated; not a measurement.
{"formula": "YbRh6As4", "space_group": "P-6m2", "property": "plasma frequency and Fermi velocity", "method": {"name": "r²SCAN", "program": "The DFT code and BoltzTraP2 26.3.1", "known_error": "In our tests on 28 metals, its plasma frequencies missed the measured ones by 13% in the median and were mostly too high, most of all in the magnets Fe and FeSn, at 1.7 and 2.6 times the measured."}, "notes": ["BoltzTraP2 interpolated the bands from 666 irreducible k-points. The sums over the Fermi surface are at 300 K, without spin–orbit coupling. The plasma frequency is Drude's, unscreened. All electrons are taken to have one mean free path λ, which isn't calculated. Correlations that make electrons heavier are left out.", "These are the figures of the magnetic order that is given, and can change much with that order.", "The remaining notes are on the crystal's structure and ground state.", "r²SCAN binds trivalent Yb too weakly, by about 0.6 eV for each Yb atom beyond its usual error, and divalent YbCl₂ by 0.4, in our tests against measurement. It also puts Yb's filled 4f levels too high, which narrows the gap of a compound of divalent Yb or closes it."], "caution": "The crystal's structure or ground state is in some doubt; see the notes after the results.", "structure": {"cell": {"a": 7.221, "c": 3.773}, "sites": [["Yb", "1a", 0, 0, 0], ["Rh", "3j", 0.5344, 0.4656, 0], ["Rh", "3k", 0.1992, 0.8008, 0.5], ["As", "1c", "1/3", "2/3", 0], ["As", "3k", 0.8122, 0.1878, 0.5]], "relaxed_in": "r²SCAN", "starting_structure": "a measured one from the Crystallography Open Database"}, "values": {"plasma_frequency_eV": 2.61, "rms_fermi_velocity_1e5_m_per_s": 2.47, "resistivity_times_mean_free_path_1e-16_ohm_m2": 19.8, "lowest_plasma_frequency_eV": 2.59, "highest_plasma_frequency_eV": 2.66, "resistivity_times_mean_free_path_along_best_axis_1e-16_ohm_m2": 19.6, "resistivity_times_mean_free_path_along_worst_axis_1e-16_ohm_m2": 19.9, "spin_polarisation_of_current_percent": 7}, "ground_state": {"method": "r²SCAN", "program": "dft", "energy_above_hull_meV_per_atom": 0, "magnetic_order": "ferromagnetic", "kind_of_order_is_decided_in_this_method": false}, "notes_on_the_results": {"notes": ["The plasma frequency is 2.59 eV in the ab plane and 2.66 along c, with a root mean square of 2.61.", "The resistivity times λ is 19.9 × 10⁻¹⁶ Ω m² in the ab plane and 19.6 along c, with a harmonic mean of 19.8.", "The mean plasma frequency is 1.91 eV for the majority spin and 1.78 eV for the minority spin, which add in squares. In these sums the two spins have 0.26 and 0.40 states per eV and atom, with root-mean-square velocities of 2.88 and 2.16 × 10⁵ m/s. With one relaxation time, the current's spin polarisation is 7%, in favour of the majority spin.", "The remaining notes are on the crystal's structure and ground state.", "The magnetic order is undecided, since the lowest states are too close to rank with confidence. DFT often gives a metal weak moments that the real one lacks, so this one's may not be real.", "Spin–orbit coupling takes the ground state's density of states at the Fermi level from 0.74 to 1.11 per eV per atom. So large a change may come from a sharp peak, and is then unreliable."]}, "run_times": {"this_property": ["r²SCAN single point with band energies, 8 runs (11 atoms, 637 k-points, spin-polarised): from 95 s (bands at 108 k-points) to 2.6 min (bands at 320 k-points) on 16 vCPUs (AMD EPYC), summing to 18 min.", "BoltzTraP2, band interpolation and Boltzmann transport, 4 runs (11 atoms, 22 bands): from 6 s (56 irreducible k-points) to 11 s (666 irreducible k-points) on 4 vCPUs, summing to 35 s.", "Together these used 4.9 vCPU-hours."]}}